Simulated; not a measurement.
{"formula": "PtAgBi6", "space_group": "R-3", "property": "optical response and colour of a metal", "method": {"name": "r²SCAN+rVV10", "program": "dft", "known_error": "In our tests on 21 metals, its reflectance near 633 nm missed the measured one by 4 percentage points in the median, but by 19 to 28 in copper, TiN and AuAl₂, and in an earlier test by 38 in VN."}, "notes": ["The spectrum is that of independent particles, without local fields or spin–orbit coupling. The free electrons' damping isn't calculated, but taken as 0.1 eV. The transitions between bands are smeared by 0.1 eV, and their lifetimes, which would smooth peaks and dips, are left out.", "A reflectance is a flat surface's at normal incidence, and the colour is that of its mirror reflection in daylight. They and ε are means over polarisations. The film is free-standing and has that mean ε, and the sunlight is AM1.5G. The sphere is far smaller than the wavelength, and a value for a range is a mean over photon energy.", "The lowest plasmon is taken as the first energy at which ε₁ rises through zero with an ε₂ under 2, or under 5 if that zero is sharp. The strongest peak of energy loss can lie far higher. Over 8 eV ε₁ often grazes zero, so the plasmon can be many eV wide, and another zero could have counted. Its energy hasn't been tested against measurement."], "structure": {"cell": {"a": 6.995, "c": 16.039}, "sites": [["Pt", "3a", 0, 0, 0], ["Ag", "3b", 0, 0, 0.5], ["Bi", "18f", 0.023, 0.2981, 0.753]], "relaxed_in": "r²SCAN+rVV10", "starting_structure": "a calculated one from the Alexandria database"}, "values": {"unscreened_plasma_energy_of_free_electrons_eV": 4.6, "polarisation_of_plasmon_and_onset": "none, as they are those of the mean ε", "lowest_plasmon_eV": 13.98, "interband_onset_eV": null, "reflectance_percent": {"450 nm": 68, "550 nm": 70, "633 nm": 74, "650 nm": 75}, "permittivity_at_633_nm": {"ε1": -19, "ε2": 22}, "interband_ε2": {"0.5 eV": 157, "0.75 eV": 112, "1 eV": 72, "1.25 eV": 48, "1.5 eV": 35, "2 eV": 21, "3 eV": 13, "5 eV": 4.8}, "plasmonic_quality_−ε1/ε2_at_633_nm": 0.86, "colour_CIELAB": {"L*": 87, "a*": 1, "b*": 2, "C*": 2}, "sunlight_absorbed_by_an_opaque_piece_percent": 25, "daylight_through_a_10_nm_film_percent": 18, "width_of_hyperbolic_range_eV": 0.0, "absorption_of_a_small_sphere_in_water_um2_per_um3": {"400 to 700 nm": 12, "700 to 1350 nm": 2.5}, "mean_interband_ε2_from_800_to_2500_nm": 79}, "ground_state": {"method": "r²SCAN+rVV10", "program": "dft", "energy_above_hull_meV_per_atom": 122, "magnetic_order": "none"}, "notes_on_the_results": {"notes": ["With the transitions between bands, the lowest plasmon lies at 13.98 eV, where the mean ε₁ rises through zero and ε₂, with the free electrons' part, is 0.95.", "The mean ε₂ of the transitions between bands is already over 1 at 0.3 eV, the lowest energy that is looked at, so no onset is given. A clear window, in which it stays under 1 just above the plasmon, is looked for only where the plasmon lies under 5 eV.", "At 633 nm, depending on the polarisation, it reflects 75% across c and 73% along c, a contrast of 2 points.", "The absorption of a small sphere of it in water has no strong, clear peak between 0.5 and 5 eV, but rises to 109 μm² per μm³ by 5 eV. The sphere's plasmon needs ε₁ near −3.5 and a small ε₂.", "The remaining notes are on the crystal's structure and ground state.", "Spin–orbit coupling takes the ground state's density of states at the Fermi level from 0.43 to 0.57 per eV per atom."]}, "run_times": {"this_property": ["r²SCAN+rVV10 single point with independent-particle optics (8 atoms, 324 k-points, 132 bands, k·p interpolation between the k-points): 38 s on 16 vCPUs (AMD EPYC)."]}}